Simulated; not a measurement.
{"formula": "Co6NiAs4", "space_group": "P-6m2", "property": "relaxed structure and formation energy", "method": {"name": "r²SCAN", "program": "dft", "known_error": "On magnetic metals in our tests, it missed measured formation enthalpies by 0.08 eV per atom and volumes by 2% on average. Its competing phases and elements may have used any of our builds. Put on one zero, their energies agreed within 0.13 meV per atom in nine of ten, but about one magnetic run in fifty ended in another state."}, "notes": ["A learned potential took the relaxation's first steps, and DFT finished it. No distortion of lower symmetry was looked for, except any that an order of spins or orbitals brings, so the crystal may be unstable against one.", "The hull is built from a list of measured and predicted phases of these elements, in the same method. Most of those were relaxed by a learned potential and then loosely by DFT, which in a few left the potential's cell as it was.", "In our tests the cohesive energies of 22 transition metals missed by 0.4 eV per atom on average, and a compound carries its elements' errors in proportion.", "The states at the Fermi level are averaged over about 0.1 eV.", "A label such as Co1 counts that element's sites, in the structure's order.", "Our list of phases has no other structure of this formula, so none was compared.", "r²SCAN puts the magnetic metals Cr, Fe and Co too low in energy beside many of their compounds, so one that has been made can seem unstable, most of all where that element is among its competing phases. In our tests, the formation energies of CoSb, Co₂P, Zr₂Co, HfCo₂, FeGe, FeSi and Cr₃Si lay about 0.1 to 0.2 eV per atom above measured ones, but those of Pt's alloys with Cr or Fe (CrPt₃, FePt, FePt₃ and Fe₃Pt) lay about as far below.", "r²SCAN can give a metal moments that are too large, or that the real one lacks, and can choose the wrong order."], "structure": {"cell": {"a": 6.823, "c": 3.361}, "sites": [["Co", "3j", 0.538, 0.462, 0], ["Co", "3k", 0.1992, 0.8008, 0.5], ["Ni", "1a", 0, 0, 0], ["As", "1c", "1/3", "2/3", 0], ["As", "3k", 0.8254, 0.1746, 0.5]], "relaxed_in": "r²SCAN", "before_relaxation": {"source": "a calculated one from the Alexandria database", "space_group": "P-6m2", "cell": {"a": 6.87, "c": 3.373}, "sites": [["Co", "3j", 0.5373, 0.4627, 0], ["Co", "3k", 0.198, 0.802, 0.5], ["Ni", "1a", 0, 0, 0], ["As", "1c", "1/3", "2/3", 0], ["As", "3k", 0.8214, 0.1786, 0.5]]}}, "values": {"formation_energy_eV_per_atom": -0.043, "energy_above_hull_meV_per_atom": 130, "cohesive_energy_eV_per_atom": 4.09, "band_gap_eV": 0.0, "states_at_fermi_level_per_eV_per_atom": 0.44, "unenhanced_sommerfeld_coefficient_mJ_per_K2_per_mol_of_atoms": 1.04, "density_g_per_cm3": 8.73, "volume_Å3_per_atom": 12.32, "magnetic_order": "ferrimagnetic", "kind_of_order_is_decided_in_this_method": true, "net_moment_μB_per_formula_unit": 2.33, "dimensions_of_bonding": 3, "is_polar": false, "nearest_neighbours_Å": {"Co–As": 2.22, "Ni–As": 2.66}, "neighbours": {"Co1": "5 As (4 at 2.41 and 1 at 2.42 Å) and 6 Co (2 at 2.63 and 4 at 2.71 Å)", "Co2": "4 As (2 at 2.22 and 2 at 2.31 Å), 6 Co (4 at 2.71 and 2 at 2.75 Å) and 2 Ni at 2.89 Å [CoAs₄ tetrahedron, angles 93 to 114°]", "Ni": "6 As at 2.66 Å and 6 Co at 2.89 Å [NiAs₆ trigonal prism]", "As1": "9 Co (6 at 2.31 and 3 at 2.42 Å)", "As2": "6 Co (2 at 2.22 and 4 at 2.41 Å) and 2 Ni at 2.66 Å"}, "shortest_distances_of_other_pairs_Å": {"Ni–Ni": 3.36}, "lowest_mixture_of_other_formulas": [{"formula": "CoAs2", "space_group": "P2_1/c", "share_of_atoms": 0.446, "formation_energy_eV_per_atom": -0.277, "structure_is_from": "the Materials Project"}, {"formula": "Co", "share_of_atoms": 0.397}, {"formula": "Ni11As8", "space_group": "P4_12_12", "share_of_atoms": 0.157, "formation_energy_eV_per_atom": -0.309, "structure_is_from": "the Materials Project"}], "energy_above_that_mixture_meV_per_atom": 130}, "notes_on_the_results": {"notes": ["Through its 5 As, Co1 shares edges with 8 Co and 2 Ni, and corners with 12 Co (Co–As–Co 120 to 133°) and 4 Ni. Through its 4 As, Co2 shares edges with 6 Co and 2 Ni, and corners with 14 Co (Co–As–Co 93 to 140°). Through its 6 As, Ni shares faces with 2 Ni, edges with 12 Co, and corners with 12 Co.", "The formation energy is relative to ferromagnetic fcc Co (lower in r²SCAN than its usual form), ferromagnetic fcc Ni and black As (not its usual form)."]}, "run_times": {"relaxation_and_ground_state": ["The learned potential PET-OMat, first guess at the structure, which DFT may not use (11 atoms): 8 s on 4 vCPUs (AMD EPYC).", "r²SCAN single point (11 atoms, 112 k-points, spin-polarised): 3.5 min on 4 vCPUs (Intel Xeon).", "r²SCAN relaxation (11 atoms, 396 k-points, spin-polarised, 6 steps): 20 s on 16 vCPUs (AMD EPYC).", "r²SCAN single point, 3 runs (11 atoms, 432 k-points, light settings): from 19 s to 39 s (spin-polarised) on 4 vCPUs (Intel Xeon), summing to 97 s.", "r²SCAN single point, 9 runs (spin-polarised): from 18 s (11 atoms, 432 k-points, light settings) to 53 s (11 atoms, 960 k-points) on 16 vCPUs, summing to 5.1 min.", "r²SCAN single point with band energies (11 atoms, 960 k-points, bands at 162 k-points, spin-polarised): 27 s on 16 vCPUs (AMD EPYC).", "Together these used 1.9 vCPU-hours."]}}